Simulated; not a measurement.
{"series": "Responses to fields and strains: HfO2 with 1 X on cation sites and 2 Nb on cation sites, in a cell of 32 formula units, stress-free", "what_changes": "the element X", "about": "These values are gathered from the members' own records, and the series may have further members that aren't given here. A pair of members is compared in the methods that have both. The methods disagree on it if two put it in opposite orders, each by more than any stated margin, and it's otherwise too close to tell if one is within that margin. Signs are counted likewise. A percentage is null where the mean size is within the margin. Agreement between methods doesn't show that they're right.", "quantities": [{"quantity": "the polar phase's mean static permittivity", "methods_and_checks": ["DFT, for one domain at 0 K, from structures that the learned potential PET-MAD proposed. Each functional has its own relaxations. Against measurements, the static permittivity of stress-free cells in r²SCAN+rVV10 had errors of −31 to +145% (8 values) in HfO2 and its alloys and −11 to +27% (6 values) in ZrO2 and its alloys."], "members": [{"member": "Mg", "r²SCAN+rVV10": 21.9, "r²SCAN": 22.7, "PBEsol": 23.3, "LDA": 22.0, "HSE06": 22.0}, {"member": "Ca", "r²SCAN+rVV10": 22.0, "r²SCAN": 22.8, "PBEsol": 23.4, "LDA": 22.0, "HSE06": 22.1}, {"member": "Sr", "r²SCAN+rVV10": 22.4, "r²SCAN": 23.2, "PBEsol": 23.8, "LDA": 22.3, "HSE06": 22.5}, {"member": "Ba", "r²SCAN+rVV10": 23.2, "r²SCAN": 24.2, "PBEsol": 24.6, "LDA": 23.0, "HSE06": 23.4}], "agreement": {"margin": 0.2, "all methods": {"on_each_member's_sign": {"agree": 4, "disagree": 0}, "on_each_pair's_order": {"agree": 5, "disagree": 0, "too_close_to_tell": 1}}, "r²SCAN against r²SCAN+rVV10": {"on_each_member's_sign": {"agree": 4, "disagree": 0}, "on_each_pair's_order": {"agree": 5, "disagree": 0, "too_close_to_tell": 1}, "mean_difference": 0.85, "mean_absolute_difference_as_percent_of_the_mean_size": 3.8, "mean_absolute_difference_in_changes_between_members_as_percent_of_their_mean_size": 14.0}, "PBEsol against r²SCAN+rVV10": {"on_each_member's_sign": {"agree": 4, "disagree": 0}, "on_each_pair's_order": {"agree": 5, "disagree": 0, "too_close_to_tell": 1}, "mean_difference": 1.4, "mean_absolute_difference_as_percent_of_the_mean_size": 6.3, "mean_absolute_difference_in_changes_between_members_as_percent_of_their_mean_size": 0.0}, "LDA against r²SCAN+rVV10": {"on_each_member's_sign": {"agree": 4, "disagree": 0}, "on_each_pair's_order": {"agree": 5, "disagree": 0, "too_close_to_tell": 1}, "mean_difference": -0.05, "mean_absolute_difference_as_percent_of_the_mean_size": 0.4, "mean_absolute_difference_in_changes_between_members_as_percent_of_their_mean_size": 23.3}, "HSE06 against r²SCAN+rVV10": {"on_each_member's_sign": {"agree": 4, "disagree": 0}, "on_each_pair's_order": {"agree": 5, "disagree": 0, "too_close_to_tell": 1}, "mean_difference": 0.125, "mean_absolute_difference_as_percent_of_the_mean_size": 0.6, "mean_absolute_difference_in_changes_between_members_as_percent_of_their_mean_size": 7.0}}}, {"quantity": "the polar phase's e33, in C/m²", "methods_and_checks": ["DFT, for one domain at 0 K, from structures that the learned potential PET-MAD proposed. Each functional has its own relaxations. Signs are for an axis along the polarisation, as counted from the fluorite structure. This quantity wasn't checked against measurements in HfO2 or ZrO2."], "members": [{"member": "Mg", "r²SCAN+rVV10": -1.42, "r²SCAN": -1.32, "PBEsol": -1.35, "LDA": -1.48, "HSE06": -1.35}, {"member": "Ca", "r²SCAN+rVV10": -1.37, "r²SCAN": -1.26, "PBEsol": -1.3, "LDA": -1.44, "HSE06": -1.28}, {"member": "Sr", "r²SCAN+rVV10": -1.42, "r²SCAN": -1.3, "PBEsol": -1.34, "LDA": -1.49, "HSE06": -1.32}, {"member": "Ba", "r²SCAN+rVV10": -1.5, "r²SCAN": -1.4, "PBEsol": -1.43, "LDA": -1.58, "HSE06": -1.43}], "agreement": {"margin": 0.015, "all methods": {"on_each_member's_sign": {"agree": 4, "disagree": 0}, "on_each_pair's_order": {"agree": 5, "disagree": 0, "too_close_to_tell": 1}}, "r²SCAN against r²SCAN+rVV10": {"on_each_member's_sign": {"agree": 4, "disagree": 0}, "on_each_pair's_order": {"agree": 5, "disagree": 0, "too_close_to_tell": 1}, "mean_difference": 0.107, "mean_absolute_difference_as_percent_of_the_mean_size": 7.5, "mean_absolute_difference_in_changes_between_members_as_percent_of_their_mean_size": 17.9}, "PBEsol against r²SCAN+rVV10": {"on_each_member's_sign": {"agree": 4, "disagree": 0}, "on_each_pair's_order": {"agree": 5, "disagree": 0, "too_close_to_tell": 1}, "mean_difference": 0.0725, "mean_absolute_difference_as_percent_of_the_mean_size": 5.1, "mean_absolute_difference_in_changes_between_members_as_percent_of_their_mean_size": 7.7}, "LDA against r²SCAN+rVV10": {"on_each_member's_sign": {"agree": 4, "disagree": 0}, "on_each_pair's_order": {"agree": 5, "disagree": 0, "too_close_to_tell": 1}, "mean_difference": -0.07, "mean_absolute_difference_as_percent_of_the_mean_size": 4.9, "mean_absolute_difference_in_changes_between_members_as_percent_of_their_mean_size": 15.4}, "HSE06 against r²SCAN+rVV10": {"on_each_member's_sign": {"agree": 4, "disagree": 0}, "on_each_pair's_order": {"agree": 5, "disagree": 0, "too_close_to_tell": 1}, "mean_difference": 0.0825, "mean_absolute_difference_as_percent_of_the_mean_size": 5.8, "mean_absolute_difference_in_changes_between_members_as_percent_of_their_mean_size": 28.2}}}, {"quantity": "the polar phase's d33 with its plane clamped, in pm/V", "methods_and_checks": ["DFT, for one domain at 0 K, from structures that the learned potential PET-MAD proposed. Each functional has its own relaxations. Signs are for an axis along the polarisation, as counted from the fluorite structure. This quantity wasn't checked against measurements in HfO2 or ZrO2."], "members": [{"member": "Mg", "r²SCAN+rVV10": -3.55, "r²SCAN": -3.29, "PBEsol": -3.54, "LDA": -3.75, "HSE06": -3.34}, {"member": "Ca", "r²SCAN+rVV10": -3.5, "r²SCAN": -3.18, "PBEsol": -3.46, "LDA": -3.71, "HSE06": -3.2}, {"member": "Sr", "r²SCAN+rVV10": -3.69, "r²SCAN": -3.36, "PBEsol": -3.63, "LDA": -3.91, "HSE06": -3.37}, {"member": "Ba", "r²SCAN+rVV10": -4.1, "r²SCAN": -3.78, "PBEsol": -4.05, "LDA": -4.36, "HSE06": -3.79}], "agreement": {"margin": 0.05, "all methods": {"on_each_member's_sign": {"agree": 4, "disagree": 0}, "on_each_pair's_order": {"agree": 4, "disagree": 0, "too_close_to_tell": 2}}, "r²SCAN against r²SCAN+rVV10": {"on_each_member's_sign": {"agree": 4, "disagree": 0}, "on_each_pair's_order": {"agree": 5, "disagree": 0, "too_close_to_tell": 1}, "mean_difference": 0.307, "mean_absolute_difference_as_percent_of_the_mean_size": 8.3, "mean_absolute_difference_in_changes_between_members_as_percent_of_their_mean_size": 10.8}, "PBEsol against r²SCAN+rVV10": {"on_each_member's_sign": {"agree": 4, "disagree": 0}, "on_each_pair's_order": {"agree": 5, "disagree": 0, "too_close_to_tell": 1}, "mean_difference": 0.04, "mean_absolute_difference_as_percent_of_the_mean_size": 1.1, "mean_absolute_difference_in_changes_between_members_as_percent_of_their_mean_size": 8.2}, "LDA against r²SCAN+rVV10": {"on_each_member's_sign": {"agree": 4, "disagree": 0}, "on_each_pair's_order": {"agree": 5, "disagree": 0, "too_close_to_tell": 1}, "mean_difference": -0.223, "mean_absolute_difference_as_percent_of_the_mean_size": 6.0, "mean_absolute_difference_in_changes_between_members_as_percent_of_their_mean_size": 9.8}, "HSE06 against r²SCAN+rVV10": {"on_each_member's_sign": {"agree": 4, "disagree": 0}, "on_each_pair's_order": {"agree": 4, "disagree": 0, "too_close_to_tell": 2}, "mean_difference": 0.285, "mean_absolute_difference_as_percent_of_the_mean_size": 7.7, "mean_absolute_difference_in_changes_between_members_as_percent_of_their_mean_size": 17.5}}}, {"quantity": "the tetragonal phase's mean static permittivity", "methods_and_checks": ["DFT, for one domain at 0 K, from structures that the learned potential PET-MAD proposed. Each functional has its own relaxations. Against measurements, the static permittivity of stress-free cells in r²SCAN+rVV10 had errors of −31 to +145% (8 values) in HfO2 and its alloys and −11 to +27% (6 values) in ZrO2 and its alloys."], "members": [{"member": "Mg", "note": "In r²SCAN and HSE06 the tetragonal cell has distorted with the cell's own period, and only 34 to 38% of the Hf and Zr that could have eight bonds keep them. That can halve its permittivity. The other methods are in a less distorted form. In r²SCAN+rVV10 the tetragonal cell would deform if it were wholly free, so its permittivity is only that of a held cell. The other methods weren't tested for that.", "PBEsol": 73.7, "LDA": 60.5, "HSE06": 26.6}, {"member": "Ca", "note": "In every method the tetragonal cell has distorted with the cell's own period, and only 34 to 38% of the Hf and Zr that could have eight bonds keep them. That can halve its permittivity.", "r²SCAN+rVV10": 28.5, "r²SCAN": 29.8, "PBEsol": 30.6, "LDA": 29.2, "HSE06": 28.8}, {"member": "Sr", "note": "In every method the tetragonal cell has distorted with the cell's own period, and only 34 to 38% of the Hf and Zr that could have eight bonds keep them. That can halve its permittivity.", "r²SCAN+rVV10": 29.0, "r²SCAN": 30.2, "PBEsol": 31.2, "LDA": 29.8, "HSE06": 29.0}, {"member": "Ba", "note": "In every method the tetragonal cell has distorted with the cell's own period, and only 34 to 41% of the Hf and Zr that could have eight bonds keep them. That can halve its permittivity.", "r²SCAN+rVV10": 30.3, "r²SCAN": 31.7, "PBEsol": 32.8, "LDA": 31.5, "HSE06": 30.4}]}, {"quantity": "the monoclinic phase's mean static permittivity", "methods_and_checks": ["DFT, for one domain at 0 K, from structures that the learned potential PET-MAD proposed. Each functional has its own relaxations. Against measurements, the static permittivity of stress-free cells in r²SCAN+rVV10 had errors of −31 to +145% (8 values) in HfO2 and its alloys and −11 to +27% (6 values) in ZrO2 and its alloys."], "members": [{"member": "Mg", "r²SCAN+rVV10": 18.3, "r²SCAN": 18.6, "PBEsol": 19.2, "LDA": 18.3, "HSE06": 18.0}, {"member": "Ca", "r²SCAN+rVV10": 18.2, "r²SCAN": 18.6, "PBEsol": 19.2, "LDA": 18.3, "HSE06": 18.0}, {"member": "Sr", "r²SCAN+rVV10": 18.5, "r²SCAN": 18.9, "PBEsol": 19.5, "LDA": 18.5, "HSE06": 18.3}, {"member": "Ba", "r²SCAN+rVV10": 19.0, "r²SCAN": 19.7, "PBEsol": 20.0, "LDA": 18.9, "HSE06": 19.4}], "agreement": {"margin": 0.2, "all methods": {"on_each_member's_sign": {"agree": 4, "disagree": 0}, "on_each_pair's_order": {"agree": 3, "disagree": 0, "too_close_to_tell": 3}}, "r²SCAN against r²SCAN+rVV10": {"on_each_member's_sign": {"agree": 4, "disagree": 0}, "on_each_pair's_order": {"agree": 4, "disagree": 0, "too_close_to_tell": 2}, "mean_difference": 0.45, "mean_absolute_difference_as_percent_of_the_mean_size": 2.4, "mean_absolute_difference_in_changes_between_members_as_percent_of_their_mean_size": 46.2}, "PBEsol against r²SCAN+rVV10": {"on_each_member's_sign": {"agree": 4, "disagree": 0}, "on_each_pair's_order": {"agree": 4, "disagree": 0, "too_close_to_tell": 2}, "mean_difference": 0.975, "mean_absolute_difference_as_percent_of_the_mean_size": 5.3, "mean_absolute_difference_in_changes_between_members_as_percent_of_their_mean_size": 11.5}, "LDA against r²SCAN+rVV10": {"on_each_member's_sign": {"agree": 4, "disagree": 0}, "on_each_pair's_order": {"agree": 3, "disagree": 0, "too_close_to_tell": 3}, "mean_difference": 0.0, "mean_absolute_difference_as_percent_of_the_mean_size": 0.3, "mean_absolute_difference_in_changes_between_members_as_percent_of_their_mean_size": 23.1}, "HSE06 against r²SCAN+rVV10": {"on_each_member's_sign": {"agree": 4, "disagree": 0}, "on_each_pair's_order": {"agree": 4, "disagree": 0, "too_close_to_tell": 2}, "mean_difference": -0.075, "mean_absolute_difference_as_percent_of_the_mean_size": 1.5, "mean_absolute_difference_in_changes_between_members_as_percent_of_their_mean_size": 80.8}}}]}